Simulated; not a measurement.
{"formula": "BaCoO2Cl", "space_group": "Cmcm", "property": "Bader charges", "method": {"name": "r²SCAN+U (U = 2.3 eV on Co), with Bader's analysis of the density", "program": "our DFT code", "known_error": "In our tests on over 100 crystals, our DFT code's and VASP's mean charges of an element differed by 0.01 e in the median, and by about 0.3 e at most, in perchlorates, where our DFT code's match a calculation with all the electrons."}, "notes": ["A Bader charge is not an oxidation state: in a salt it's usually smaller, and in an alloy it also counts how the atoms share the space.", "Our own script averages the atoms' charges, and gives any maximum of the density on a bond between two like atoms of a non-metal or metalloid to those atoms.", "The remaining notes are on the crystal's structure and ground state.", "In our tests on oxides, the gap in r²SCAN with a U missed measured ones by 0.5 eV on average, and was about as often too wide as too narrow.", "r²SCAN+U can choose the wrong magnetic order, or give one to a crystal that really has none."], "structure": {"cell": {"a": 5.758, "b": 13.329, "c": 5.39}, "sites": [["Ba", "4c", 0, 0.1279, 0.25], ["Co", "4c", 0, 0.4914, 0.25], ["O", "8e", 0.286, 0, 0], ["Cl", "4c", 0, 0.7452, 0.25]], "relaxed_in": "r²SCAN+U (U = 2.3 eV on Co)", "starting_structure": "a calculated one from the Alexandria database"}, "values": {"mean_charges_e": {"Ba": 1.64, "Co": 1.45, "O": -1.13, "Cl": -0.83}, "mean_basin_volumes_Å3": {"Ba": 25.5, "Co": 12.3, "O": 15.2, "Cl": 35.1}}, "ground_state": {"method": "r²SCAN+U", "program": "our DFT code", "energy_above_hull_meV_per_atom": 18, "magnetic_order": "antiferromagnetic"}, "run_times": {"this_property": ["Our DFT code, r²SCAN+U single point with Bader charges (10 atoms, 200 k-points, spin-polarised): 99 s on 4 vCPUs (Intel Xeon)."]}}